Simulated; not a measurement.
{"material": "amorphous B₀.₆P₀.₄O₁.₉ on monolayer WSe₂", "family": "amorphous insulators on monolayer channels", "design": {"channel": "WSe2", "host": "B", "guest": "P", "share": 0.4, "nitrogen": 0}, "what": "one cell of amorphous B₀.₆P₀.₄O₁.₉", "formula": "B24O76P16", "method": "Quenched from the melt with the learned potential PET-MAD, which also gave the vibrations, and relaxed with its cell in r²SCAN (our DFT code). The gap with vibrations is from one snapshot, so its difference from the gap at rest is noisy. A gap is at Γ. It passes over one filled level for every 20 anions, and up to as many empty ones that are spread over fewer than ten atoms. The optical permittivity is from r²SCAN in VASP.", "check_against_measurements": {"summary": "This method failed its check, against 20 barriers for holes by photoemission on MoS₂ and WS₂ of one or more layers. A change of insulator was 1.31 eV off (root mean square), where 0.5 was allowed and predicting no change gives 1.28. The values were 1.0 eV off, and the worst, one each of TiO₂ and ZnO, 2.5 eV. Three changes of channel on silica were 0.95 eV off, against 0.57. Six conduction edges by internal photoemission were from 0.4 eV too low to 1.4 eV too high. These figures are from before hydrogen was tethered to the anions in the melt. The channel's gap, which the barrier for electrons subtracts, is unchecked, as are the density, the permittivity and the bonds.", "properties": {}}, "caveats": ["By our own rule, a cell is partly crystallised if its cations' strongest Bragg peak is over half a perfect crystal's. Glassy ones have 0.15 to 0.4 of it, and some lie between.", "The hybrid's gaps of these glasses can miss those of real films by about 2 eV either way. Silica's is 9.9 eV against a measured 8.9 (Afanas'ev and Stesmans, 2000)."], "quench_ps": 14.7, "partly_crystallised": false, "density_g_cm3": 1.811, "optical_permittivity_zz": 1.939, "gap_ev": {"r2scan": 5.75, "hse06": 6.833, "dielectric_dependent_pbe0": 10.385, "dielectric_dependent_pbe0_with_vibrations": 10.016}, "cations": {"B": {"anions_around": 3.375, "median_bond_angstrom": 1.411}, "P": {"anions_around": 4.0, "median_bond_angstrom": 1.545}}, "largest_force_left_ev_angstrom": 0.121, "structure_from_learned_potential": {"lattice_angstrom": [[12.183, 0.0, 0.0], [0.0, 12.183, 0.0], [0.0, 0.0, 12.183]], "sites_fractional": [["O", 0.2602, 0.0836, 0.8152], ["O", 0.8979, 0.4657, 0.21], ["O", 0.0794, 0.5108, 0.1338], ["O", 0.228, 0.367, 0.7628], ["B", 0.8924, 0.049, 0.6837], ["B", 0.7968, 0.7289, 0.0959], ["B", 0.0138, 0.5839, 0.5324], ["B", 0.8099, 0.5335, 0.1767], ["O", 0.484, 0.9252, 0.7016], ["O", 0.9452, 0.9221, 0.0042], ["O", 0.8194, 0.8323, 0.1226], ["P", 0.7248, 0.1099, 0.7913], ["O", 0.7149, 0.4811, 0.1702], ["O", 0.2008, 0.2358, 0.1554], ["B", 0.8707, 0.541, 0.6836], ["P", 0.6897, 0.5992, 0.9577], ["B", 0.3284, 0.3374, 0.7963], ["O", 0.2885, 0.1343, 0.0006], ["O", 0.3109, 0.8942, 0.8999], ["B", 0.2911, 0.5182, 0.3126], ["O", 0.8327, 0.7294, 0.3853], ["B", 0.0931, 0.2142, 0.1803], ["O", 0.6306, 0.0271, 0.7707], ["B", 0.6358, 0.2661, 0.9224], ["O", 0.4156, 0.4041, 0.7553], ["O", 0.7092, 0.1222, 0.336], ["B", 0.3143, 0.8767, 0.4691], ["O", 0.3513, 0.7711, 0.6774], ["O", 0.419, 0.876, 0.514], ["O", 0.0287, 0.314, 0.1894], ["O", 0.1101, 0.9612, 0.8853], ["O", 0.2339, 0.6344, 0.3081], ["O", 0.9794, 0.9625, 0.6714], ["B", 0.1344, 0.4755, 0.4175], ["O", 0.3016, 0.9065, 0.3653], ["O", 0.7083, 0.1687, 0.8989], ["O", 0.5354, 0.4057, 0.135], ["O", 0.6879, 0.3017, 0.3583], ["O", 0.7685, 0.2399, 0.1618], ["B", 0.9078, 0.9027, 0.1119], ["P", 0.697, 0.2224, 0.256], ["P", 0.8288, 0.2367, 0.6135], ["O", 0.2373, 0.6426, 0.1048], ["P", 0.5311, 0.3622, 0.7319], ["O", 0.7957, 0.2057, 0.4978], ["O", 0.3518, 0.2506, 0.8579], ["O", 0.6466, 0.6126, 0.8391], ["O", 0.8335, 0.6405, 0.1538], ["P", 0.2107, 0.5131, 0.1008], ["O", 0.8729, 0.7844, 0.593], ["P", 0.5182, 0.2841, 0.1174], ["B", 0.6955, 0.2014, 0.4293], ["P", 0.4598, 0.8235, 0.6257], ["O", 0.2258, 0.842, 0.5314], ["O", 0.8842, 0.3622, 0.8973], ["O", 0.1356, 0.9734, 0.2836], ["O", 0.7931, 0.5241, 0.9542], ["O", 0.8462, 0.3518, 0.6408], ["P", 0.2343, 0.9633, 0.8402], ["B", 0.4589, 0.6019, 0.253], ["O", 0.2153, 0.9223, 0.7139], ["P", 0.3038, 0.164, 0.1207], ["O", 0.5325, 0.3039, 0.6194], ["B", 0.2622, 0.1796, 0.892], ["O", 0.597, 0.5553, 0.0265], ["O", 0.6017, 0.1724, 0.493], ["O", 0.4031, 0.6992, 0.2145], ["O", 0.0537, 0.4575, 0.335], ["P", 0.9073, 0.9087, 0.5821], ["O", 0.1215, 0.9795, 0.0871], ["O", 0.5032, 0.1121, 0.6472], ["O", 0.2323, 0.8195, 0.208], ["P", 0.9154, 0.7575, 0.465], ["B", 0.0639, 0.0037, 0.1917], ["O", 0.336, 0.0771, 0.1958], ["O", 0.7313, 0.7111, 0.9999], ["B", 0.7914, 0.4092, 0.9335], ["O", 0.5493, 0.7455, 0.6158], ["O", 0.1567, 0.2334, 0.8879], ["O", 0.6028, 0.4649, 0.7172], ["O", 0.0414, 0.1221, 0.1976], ["B", 0.2209, 0.9081, 0.2863], ["B", 0.6719, 0.5501, 0.7457], ["P", 0.226, 0.8075, 0.6571], ["B", 0.9519, 0.4089, 0.8182], ["B", 0.1416, 0.3168, 0.8171], ["B", 0.5501, 0.1943, 0.5848], ["O", 0.6941, 0.3621, 0.9469], ["O", 0.9608, 0.8863, 0.4657], ["O", 0.8344, 0.048, 0.7881], ["O", 0.9225, 0.1562, 0.6494], ["B", 0.6045, 0.5073, 0.1433], ["O", 0.8149, 0.9923, 0.593], ["O", 0.4055, 0.5323, 0.32], ["P", 0.0746, 0.9018, 0.9978], ["O", 0.3929, 0.2662, 0.1214], ["O", 0.2409, 0.4611, 0.3997], ["O", 0.1448, 0.7245, 0.6826], ["O", 0.9211, 0.5696, 0.5884], ["O", 0.2289, 0.4653, 0.9936], ["B", 0.538, 0.0233, 0.702], ["O", 0.042, 0.3568, 0.7873], ["O", 0.9604, 0.9435, 0.1986], ["O", 0.0199, 0.6851, 0.4741], ["O", 0.2658, 0.4641, 0.2029], ["P", 0.0179, 0.4345, 0.2165], ["O", 0.1001, 0.7847, 0.0016], ["O", 0.5731, 0.284, 0.8179], ["P", 0.2763, 0.7037, 0.2119], ["O", 0.7256, 0.1904, 0.6907], ["O", 0.5594, 0.2375, 0.0082], ["O", 0.0927, 0.5087, 0.5151], ["O", 0.7606, 0.5688, 0.6865], ["O", 0.9242, 0.5093, 0.7749], ["O", 0.5596, 0.5864, 0.2146], ["O", 0.5678, 0.2157, 0.2127]]}, "structure_after_r2scan": {"lattice_angstrom": [[12.462, -0.222, 0.258], [-0.222, 11.754, -0.261], [0.258, -0.261, 12.354]], "sites_fractional": [["O", 0.2525, 0.0768, 0.8275], ["O", 0.9119, 0.4618, 0.2066], ["O", 0.0926, 0.5328, 0.1353], ["O", 0.2238, 0.3709, 0.8066], ["B", 0.8457, 0.015, 0.6477], ["B", 0.8195, 0.7328, 0.1189], ["B", 0.981, 0.5495, 0.5398], ["B", 0.824, 0.5309, 0.1876], ["O", 0.4314, 0.9623, 0.6699], ["O", 0.952, 0.9213, 0.0281], ["O", 0.8318, 0.8397, 0.1587], ["P", 0.6971, 0.108, 0.7658], ["O", 0.7276, 0.4797, 0.1801], ["O", 0.221, 0.2335, 0.1617], ["B", 0.8824, 0.4517, 0.6963], ["P", 0.7276, 0.5984, 0.9727], ["B", 0.3251, 0.335, 0.8081], ["O", 0.318, 0.1234, 0.0065], ["O", 0.293, 0.8706, 0.8686], ["B", 0.2933, 0.5653, 0.3196], ["O", 0.7707, 0.6275, 0.391], ["B", 0.1103, 0.2224, 0.1818], ["O", 0.5942, 0.0408, 0.7347], ["B", 0.6236, 0.2665, 0.912], ["O", 0.4062, 0.3998, 0.7508], ["O", 0.7143, 0.1312, 0.331], ["B", 0.3249, 0.9064, 0.4467], ["O", 0.3226, 0.7832, 0.6449], ["O", 0.4202, 0.8693, 0.4881], ["O", 0.0585, 0.3279, 0.1821], ["O", 0.1013, 0.9463, 0.8896], ["O", 0.2582, 0.6869, 0.3019], ["O", 0.9191, 0.9187, 0.6351], ["B", 0.1287, 0.5011, 0.4205], ["O", 0.3326, 0.9501, 0.3504], ["O", 0.6868, 0.1625, 0.8776], ["O", 0.5499, 0.4054, 0.1356], ["O", 0.6934, 0.3178, 0.3426], ["O", 0.7907, 0.2392, 0.1579], ["B", 0.9234, 0.9065, 0.1383], ["P", 0.7117, 0.2266, 0.2467], ["P", 0.826, 0.2272, 0.6005], ["O", 0.2577, 0.6613, 0.1009], ["P", 0.5262, 0.3792, 0.7383], ["O", 0.7878, 0.2408, 0.4888], ["O", 0.3557, 0.2441, 0.8582], ["O", 0.703, 0.6141, 0.8531], ["O", 0.8502, 0.6428, 0.1736], ["P", 0.2239, 0.5303, 0.1101], ["O", 0.8028, 0.7356, 0.5801], ["P", 0.5312, 0.2796, 0.1165], ["B", 0.6932, 0.2223, 0.4175], ["P", 0.4355, 0.8399, 0.6093], ["O", 0.2309, 0.8963, 0.5113], ["O", 0.8748, 0.3317, 0.8985], ["O", 0.1641, 0.9887, 0.2758], ["O", 0.8159, 0.5077, 0.9724], ["O", 0.889, 0.3266, 0.6449], ["P", 0.2183, 0.9506, 0.831], ["B", 0.4713, 0.616, 0.2514], ["O", 0.1854, 0.9277, 0.706], ["P", 0.3158, 0.158, 0.125], ["O", 0.5536, 0.3404, 0.6188], ["B", 0.2727, 0.1714, 0.907], ["O", 0.6283, 0.5645, 0.0393], ["O", 0.5985, 0.1989, 0.4811], ["O", 0.4301, 0.7071, 0.1929], ["O", 0.0616, 0.4779, 0.3307], ["P", 0.8396, 0.8615, 0.555], ["O", 0.1324, 0.9861, 0.0853], ["O", 0.4841, 0.1506, 0.6285], ["O", 0.29, 0.8582, 0.1803], ["P", 0.8484, 0.6874, 0.4577], ["B", 0.0857, 0.0097, 0.1995], ["O", 0.3351, 0.0619, 0.1965], ["O", 0.7767, 0.7131, 0.015], ["B", 0.793, 0.3917, 0.9384], ["O", 0.5288, 0.775, 0.6283], ["O", 0.1769, 0.2299, 0.9362], ["O", 0.5826, 0.4966, 0.758], ["O", 0.0543, 0.1309, 0.2045], ["B", 0.2704, 0.9671, 0.2583], ["B", 0.691, 0.5224, 0.7765], ["P", 0.2071, 0.8292, 0.618], ["B", 0.9679, 0.3901, 0.8591], ["B", 0.1546, 0.3261, 0.8867], ["B", 0.5477, 0.2288, 0.573], ["O", 0.6888, 0.36, 0.9438], ["O", 0.8795, 0.8238, 0.4366], ["O", 0.7921, 0.0291, 0.7542], ["O", 0.8912, 0.1187, 0.6083], ["B", 0.6232, 0.5127, 0.1533], ["O", 0.7613, 0.9583, 0.5661], ["O", 0.4068, 0.5645, 0.3261], ["P", 0.0763, 0.8977, 0.0081], ["O", 0.4105, 0.2518, 0.146], ["O", 0.2331, 0.5242, 0.4106], ["O", 0.1234, 0.7406, 0.6105], ["O", 0.9022, 0.5289, 0.6125], ["O", 0.2511, 0.4611, 0.0137], ["B", 0.5018, 0.0526, 0.6752], ["O", 0.0579, 0.3731, 0.9105], ["O", 0.9863, 0.9431, 0.2175], ["O", 0.9597, 0.6385, 0.469], ["O", 0.2648, 0.4934, 0.2181], ["P", 0.0323, 0.4492, 0.2141], ["O", 0.0964, 0.7769, 0.0158], ["O", 0.564, 0.2918, 0.8135], ["P", 0.3088, 0.7365, 0.1977], ["O", 0.7199, 0.2013, 0.6778], ["O", 0.5491, 0.2341, 0.9996], ["O", 0.0732, 0.4951, 0.5179], ["O", 0.768, 0.4604, 0.7327], ["O", 0.9605, 0.4585, 0.7752], ["O", 0.5732, 0.5885, 0.2268], ["O", 0.5911, 0.2079, 0.1954]]}, "run_times": ["r²SCAN and HSE06 on the channel in our DFT code, 2 runs (3 to 12 atoms): 24 to 45 s each on 16 vCPUs (AMD EPYC, Intel Xeon).", "melt, quench and vibrations of the glass with PET-MAD, 6 runs (116 atoms): 2,556 to 2,947 s each on 4 vCPUs (AMD EPYC).", "r²SCAN relaxation of the glass in our DFT code, 6 runs (116 atoms): 564 to 1,702 s each on 16 vCPUs (AMD EPYC).", "levels of the glass in our DFT code, once with HSE06 and twice with dielectric-dependent PBE0, 6 runs (116 atoms): 204 to 500 s each on 16 vCPUs (AMD EPYC).", "melt and quench of the film with PET-MAD, 16 runs (157 atoms): 1,180 to 2,728 s each on 4 vCPUs (AMD EPYC, Intel Xeon).", "relaxation of the sheet on the film with PET-MAD and D3, 16 runs (193 atoms): 499 to 856 s each on 4 vCPUs (AMD EPYC).", "r²SCAN+rVV10 relaxation of the stack in our DFT code, 16 runs (193 atoms): 77 to 169 s each on 16 vCPUs (AMD EPYC, Intel Xeon)."]}